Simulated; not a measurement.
{"material": "amorphous SiO₂/largely crystalline HfO₂ with an oxide layer of 75% Sc and 25% In", "family": "dipole layers between amorphous silica and largely crystalline hafnia", "design": {"dopant": "Sc", "codopant": "In", "share": 25}, "added_cations_1e14_per_cm2": {"In": 1.81, "Sc": 5.44}, "method": "Learned potentials made this structure. NEP89 quenched the two films, and PET-MAD relaxed them, and then, with every mass set to 25 u, melted the middle of the stack at 5000 K, held it at 3200 K for 4.5 ps, cooled it to 1400 K in 9 ps and then to 100 K, and relaxed it. r²SCAN at 500 eV (PAW, Γ point, dipole correction) then relaxed it for up to 12 steps, towards 0.12 eV/Å. Atoms tagged 0 stayed where the potentials put them, and those tagged 2 moved as one body. The undoped stacks' and crystalline oxides' values were calculated beforehand in the DFT code, with the same PAW files. A threshold shift is the vacuum step of a blank, which is the same stack with a layer of HfO₂, less this stack's.", "check_against_measurements": "This method missed its check: for six elements, differences between mean shifts were 0.32 V off, where 0.25 was allowed and predicting no change gives 0.44. That supports a large change's direction, and not its size. The other quantities are unchecked. No measured shift was compared for In. Measured with Sc alone, in other stacks: −0.05 V for a whole film of its oxide, with fixed charge taken out (Adachi et al., ECS Transactions 11(4), 157, 2007).", "limits": "There is no silicon channel, gate metal or fixed charge, and the layer was put at the interface by hand. The potentials have no explicit long-range electrostatics. PET-MAD's energies favour large dipoles more than r²SCAN's do, so it probably exaggerates differences between layers. The slab's free faces can set its gap. The melt's height is fixed by an assumed volume for each oxide, which the added thickness mostly repeats.", "note": "This is one small glass. Its step scatters from glass to glass by 0.6 to 1.2 V, depending on the layer, so only the mean of many is a prediction. A state's shares are as the DFT code divides it among the atoms, and another division would give other shares.", "zero_of_the_shifts": "The blank only adds HfO₂ to HfO₂, which should shift nothing, yet its vacuum step lies 0.26 ± 0.05 V from that of the stack with no layer, for an unknown cause. So the zero of these shifts is unsure by about that much, and those from the blank were mostly more negative than the measured ones. This layer's mean shift is negative from the blank and positive from the stack with no layer, so the calculation doesn't show which way it moves a threshold.", "threshold_shift_of_all_cells_V": {"mean": -0.006, "standard_error": 0.071, "cells": 124, "mean_from_the_stack_with_no_layer": 0.261}, "r2SCAN": {"vacuum_step_hafnia_less_silica_eV": -2.576, "slab_gap_eV": 3.29, "highest_filled_state_shares": {"O": 0.95, "Si": 0.01, "Hf": 0.02, "Sc": 0.01, "In": 0.01}, "lowest_empty_state_shares": {"O": 0.48, "Si": 0.02, "Hf": 0.17, "Sc": 0.03, "In": 0.3}, "threshold_shift_V": 1.474, "largest_force_left_eV_per_angstrom": 0.097, "dopants": {"In": {"effective_coordination_number": 4.42, "oxygen_bond_angstrom": 2.149, "share_of_its_oxygens_on_Si": 0.22, "share_of_its_oxygens_on_Hf": 0.89}, "Sc": {"effective_coordination_number": 5.0, "oxygen_bond_angstrom": 2.08, "share_of_its_oxygens_on_Si": 0.3, "share_of_its_oxygens_on_Hf": 0.7}}, "Si_O_Si_bridges": 43, "oxygens_on_one_Si": 10, "O_O_bonds": 0}, "structure_from_the_learned_potentials": {"cell_angstrom": [10.5, 10.5, 29.0], "elements": "O Si O Si O O Si Si O Si O Si O O O O Si O O O O Si Si O O O Si O O O O O Si O O O O Si O O O O Si O O Si Si Si O O O Si O O Si O O O O O O Si Si O O O O O Si Si Si Si O O O O O Hf O Hf O Hf O O O O Hf O O O Hf O O O Hf Hf O O O O O Hf O O O Hf O O O O O Hf Hf Hf Hf Hf Hf O O Hf O O O O Hf Hf O Hf O O Hf O Hf O O O O Hf Hf Hf O O O O O O O O Sc O Sc Sc Sc O Sc O In O O O In O O Sc", "tags": "11000111100000111010100001100110101010001001010000001100100111111111110012121112111122121221121111122122122212211212212221221212222211112212121111111111111111111111", "positions_angstrom": [[0.284, 0.627, 18.0], [6.851, 1.253, 10.715], [5.775, 4.204, 5.63], [0.482, 7.724, 6.274], [7.397, 4.171, 7.64], [2.245, 3.778, 10.064], [4.204, 0.357, 11.852], [1.745, 8.162, 12.751], [6.311, 4.717, 13.395], [7.151, 4.893, 6.194], [1.87, 5.605, 8.509], [2.647, 4.184, 8.52], [4.549, 8.046, 6.532], [10.038, 4.964, 7.505], [6.865, 2.525, 9.7], [6.361, 5.761, 11.021], [5.942, 6.925, 9.993], [0.224, 9.252, 5.729], [7.343, 7.799, 9.948], [6.677, 8.81, 7.644], [5.494, 1.308, 11.579], [1.114, 0.074, 6.182], [10.056, 5.0, 5.874], [2.691, 8.866, 8.435], [0.391, 0.531, 7.55], [1.541, 4.666, 12.389], [0.932, 4.36, 10.936], [0.072, 7.45, 7.849], [1.223, 1.496, 5.401], [0.063, 5.547, 10.103], [0.106, 0.786, 12.121], [8.544, 4.627, 5.37], [3.279, 8.69, 10.026], [0.797, 4.043, 5.394], [2.826, 1.217, 12.135], [3.434, 2.932, 5.685], [6.965, 10.359, 9.872], [5.918, 7.465, 7.163], [4.088, 4.281, 7.784], [10.306, 6.548, 5.392], [2.818, 7.495, 13.826], [8.363, 1.619, 7.735], [0.286, 5.98, 8.53], [10.249, 3.259, 11.241], [2.669, 10.062, 6.235], [10.474, 5.093, 15.922], [9.507, 0.617, 8.358], [7.537, 9.067, 8.99], [5.611, 6.534, 8.455], [2.092, 7.518, 6.222], [8.942, 9.605, 8.462], [4.738, 3.371, 6.588], [8.154, 1.522, 11.666], [9.923, 1.217, 9.748], [7.131, 2.637, 8.125], [1.788, 3.089, 7.647], [0.16, 6.055, 14.645], [5.706, 2.26, 7.358], [6.842, 6.506, 6.226], [6.293, 7.371, 13.053], [3.835, 10.148, 10.423], [9.702, 1.753, 11.226], [6.918, 5.967, 12.564], [3.82, 5.342, 17.928], [1.329, 1.596, 14.201], [2.181, 8.194, 11.152], [4.557, 7.706, 10.334], [4.528, 9.852, 13.067], [1.501, 0.674, 12.891], [9.593, 6.912, 13.721], [1.808, 2.898, 6.01], [3.081, 8.616, 6.87], [1.976, 0.314, 19.931], [2.007, 9.078, 23.626], [2.851, 4.822, 15.211], [5.507, 9.076, 23.622], [5.415, 0.675, 16.161], [0.504, 6.984, 19.532], [7.718, 8.315, 18.115], [3.758, 2.679, 23.188], [9.036, 5.339, 16.65], [3.84, 1.496, 19.52], [4.83, 6.398, 15.313], [1.97, 2.541, 16.615], [3.76, 4.148, 21.798], [7.259, 4.147, 21.807], [5.49, 4.129, 18.221], [2.016, 6.635, 23.571], [9.039, 5.919, 19.768], [0.257, 4.151, 21.81], [7.256, 2.674, 23.193], [1.96, 10.364, 16.239], [5.585, 0.293, 19.987], [9.006, 6.634, 23.578], [3.646, 6.882, 19.31], [0.284, 1.851, 19.589], [6.966, 5.706, 17.941], [8.713, 7.74, 14.815], [1.912, 5.543, 19.763], [2.011, 3.827, 23.618], [7.261, 1.422, 21.607], [5.639, 9.637, 17.68], [3.765, 6.677, 21.612], [0.25, 1.425, 21.612], [7.18, 0.422, 17.951], [5.51, 5.266, 22.095], [0.255, 9.397, 21.813], [7.26, 6.675, 21.616], [0.072, 3.602, 15.312], [3.756, 9.396, 21.806], [9.005, 3.826, 23.626], [8.837, 4.332, 18.459], [2.201, 3.967, 17.95], [3.758, 7.928, 23.199], [1.902, 9.6, 18.112], [0.257, 7.93, 23.206], [9.007, 5.267, 22.102], [2.114, 2.805, 19.637], [5.508, 1.383, 23.558], [7.257, 7.927, 23.202], [3.756, 1.422, 21.607], [8.981, 0.261, 19.896], [7.259, 9.394, 21.808], [5.509, 6.632, 23.572], [4.88, 4.413, 14.718], [0.256, 2.679, 23.196], [5.948, 8.575, 16.032], [5.508, 0.01, 22.089], [0.259, 6.677, 21.621], [9.005, 9.078, 23.63], [2.006, 0.014, 22.095], [5.505, 3.825, 23.619], [6.984, 6.993, 19.502], [2.085, 8.117, 19.866], [7.4, 2.999, 17.984], [0.059, 8.462, 18.236], [2.005, 1.387, 23.563], [9.006, 0.014, 22.096], [7.26, 1.634, 19.617], [2.01, 5.267, 22.096], [5.581, 2.843, 19.804], [9.003, 1.384, 23.569], [1.113, 5.61, 17.031], [5.468, 5.595, 19.95], [3.82, 10.456, 18.152], [5.312, 8.084, 19.148], [4.01, 2.767, 17.903], [3.843, 2.734, 14.276], [0.366, 1.494, 16.007], [0.187, 7.667, 12.786], [1.838, 3.609, 14.025], [9.07, 9.971, 17.941], [7.09, 1.742, 16.305], [8.552, 6.046, 12.793], [2.855, 6.667, 15.784], [5.908, 3.639, 16.186], [7.423, 7.056, 16.236], [2.994, 7.86, 17.531], [8.95, 2.892, 19.974], [8.904, 0.896, 16.159], [3.478, 1.306, 15.787], [0.103, 3.485, 18.2], [1.676, 9.663, 13.331], [4.966, 8.218, 14.099]]}, "structure_after_r2SCAN": {"cell_angstrom": [10.5, 10.5, 29.0], "elements": "O Si O Si O O Si Si O Si O Si O O O O Si O O O O Si Si O O O Si O O O O O Si O O O O Si O O O O Si O O Si Si Si O O O Si O O Si O O O O O O Si Si O O O O O Si Si Si Si O O O O O Hf O Hf O Hf O O O O Hf O O O Hf O O O Hf Hf O O O O O Hf O O O Hf O O O O O Hf Hf Hf Hf Hf Hf O O Hf O O O O Hf Hf O Hf O O Hf O Hf O O O O Hf Hf Hf O O O O O O O O Sc O Sc Sc Sc O Sc O In O O O In O O Sc", "tags": "11000111100000111010100001100110101010001001010000001100100111111111110012121112111122121221121111122122122212211212212221221212222211112212121111111111111111111111", "positions_angstrom": [[0.136, 0.927, 17.879], [6.835, 1.274, 10.697], [5.775, 4.204, 5.63], [0.482, 7.724, 6.274], [7.397, 4.171, 7.64], [2.231, 3.788, 10.068], [4.147, 0.458, 11.79], [1.671, 8.302, 12.695], [6.277, 4.856, 13.418], [7.151, 4.893, 6.194], [1.87, 5.605, 8.509], [2.647, 4.184, 8.52], [4.549, 8.046, 6.532], [10.038, 4.964, 7.505], [6.862, 2.55, 9.696], [6.288, 5.797, 11.024], [5.906, 6.958, 9.982], [0.224, 9.252, 5.729], [7.32, 7.814, 9.96], [6.677, 8.81, 7.644], [5.469, 1.365, 11.545], [1.114, 0.074, 6.182], [10.056, 5.0, 5.874], [2.691, 8.866, 8.435], [0.391, 0.531, 7.55], [1.539, 4.832, 12.347], [0.931, 4.398, 10.925], [0.072, 7.45, 7.849], [1.223, 1.496, 5.401], [0.031, 5.546, 10.092], [0.033, 0.754, 12.084], [8.544, 4.627, 5.37], [3.268, 8.744, 10.003], [0.797, 4.043, 5.394], [2.758, 1.308, 12.03], [3.434, 2.932, 5.685], [6.964, 10.374, 9.87], [5.918, 7.465, 7.163], [4.088, 4.281, 7.784], [10.306, 6.548, 5.392], [2.707, 7.592, 13.771], [8.363, 1.619, 7.735], [0.286, 5.98, 8.53], [10.297, 3.267, 11.323], [2.669, 10.062, 6.235], [10.325, 5.335, 15.809], [9.507, 0.617, 8.358], [7.537, 9.067, 8.99], [5.611, 6.534, 8.455], [2.092, 7.518, 6.222], [8.942, 9.605, 8.462], [4.738, 3.371, 6.588], [8.124, 1.569, 11.666], [9.896, 1.287, 9.73], [7.131, 2.637, 8.125], [1.788, 3.089, 7.647], [0.07, 6.246, 14.512], [5.706, 2.26, 7.358], [6.842, 6.506, 6.226], [6.216, 7.482, 13.022], [3.835, 10.203, 10.381], [9.671, 1.788, 11.216], [6.856, 6.082, 12.54], [3.665, 5.663, 17.824], [1.239, 1.779, 14.074], [2.15, 8.302, 11.123], [4.533, 7.753, 10.323], [4.424, 10.014, 13.062], [1.447, 0.779, 12.815], [9.507, 7.123, 13.606], [1.808, 2.898, 6.01], [3.081, 8.616, 6.87], [1.825, 0.679, 19.809], [1.858, 9.485, 23.496], [2.702, 4.939, 15.366], [5.358, 9.483, 23.492], [5.272, 0.918, 15.993], [0.365, 7.303, 19.398], [7.577, 8.628, 17.969], [3.609, 3.086, 23.058], [8.866, 5.575, 16.482], [3.688, 1.844, 19.37], [4.679, 6.576, 15.229], [1.861, 2.654, 16.515], [3.611, 4.555, 21.667], [7.11, 4.554, 21.676], [5.345, 4.456, 18.105], [1.867, 7.042, 23.44], [8.897, 6.257, 19.644], [0.108, 4.558, 21.679], [7.108, 3.081, 23.062], [1.778, 10.552, 16.096], [5.433, 0.659, 19.872], [8.858, 7.041, 23.447], [3.497, 7.207, 19.19], [0.156, 2.201, 19.438], [6.839, 6.013, 17.818], [8.655, 7.978, 14.696], [1.781, 5.906, 19.686], [1.862, 4.234, 23.488], [7.112, 1.829, 21.476], [5.478, 9.923, 17.523], [3.617, 7.084, 21.481], [0.101, 1.832, 21.481], [6.996, 0.723, 17.824], [5.361, 5.673, 21.964], [0.106, 9.804, 21.682], [7.111, 7.082, 21.485], [-0.028, 3.821, 15.257], [3.607, 9.803, 21.675], [8.856, 4.233, 23.496], [8.695, 4.639, 18.341], [2.071, 4.228, 17.678], [3.61, 8.335, 23.068], [1.74, 9.91, 18.009], [0.108, 8.337, 23.075], [8.858, 5.674, 21.971], [1.981, 3.156, 19.444], [5.36, 1.79, 23.428], [7.109, 8.334, 23.072], [3.607, 1.829, 21.476], [8.824, 0.62, 19.769], [7.111, 9.801, 21.677], [5.36, 7.039, 23.441], [4.746, 4.615, 14.634], [0.107, 3.086, 23.066], [5.795, 8.794, 15.912], [5.359, 0.417, 21.958], [0.11, 7.084, 21.49], [8.856, 9.485, 23.5], [1.857, 0.421, 21.964], [5.356, 4.232, 23.488], [6.84, 7.324, 19.358], [1.933, 8.47, 19.728], [7.271, 3.3, 17.855], [-0.106, 8.786, 18.126], [1.857, 1.794, 23.432], [8.857, 0.421, 21.965], [7.113, 1.963, 19.477], [1.862, 5.674, 21.966], [5.449, 3.201, 19.682], [8.855, 1.791, 23.439], [0.917, 5.928, 16.94], [5.326, 5.95, 19.828], [3.666, 10.773, 18.026], [5.169, 8.414, 19.011], [3.894, 3.095, 17.768], [3.696, 2.963, 14.143], [0.219, 1.692, 15.877], [0.094, 7.877, 12.673], [1.731, 3.806, 13.997], [8.909, 10.289, 17.807], [6.935, 2.01, 16.168], [8.485, 6.206, 12.72], [2.716, 6.866, 15.758], [5.764, 3.874, 16.087], [7.32, 7.33, 16.081], [2.846, 8.152, 17.415], [8.814, 3.245, 19.85], [8.751, 1.13, 16.06], [3.314, 1.436, 15.56], [-0.038, 3.786, 18.038], [1.675, 9.792, 13.318], [4.844, 8.342, 14.021]]}, "run_times": ["melt and quench of 2 cells with the learned potential PET-MAD, 64 runs (164 atoms): 2,433 to 5,319 s each on 4 vCPUs (AMD EPYC, Intel Xeon).", "r²SCAN relaxation, 126 runs (164 atoms): 102 to 1,076 s each on 16 vCPUs (AMD EPYC, Intel Xeon).", "HSE06 single point, 4 runs (164 atoms): 652 to 1,494 s each on 16 vCPUs (AMD EPYC, Intel Xeon)."]}